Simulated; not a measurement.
{"material": "Pt₂Ga₃ on Ge(001)", "family": "metallic compounds on silicon and germanium", "design": {"semiconductor": "Ge", "face": "(001)", "contact": "Pt2Ga3"}, "name": "Pt₂Ga₃ on Ge(001)", "semiconductor": "Ge", "semiconductor_face": "(001)", "contact": "Pt2Ga3", "contact_structure": "relaxed from COD 7221119", "contact_space_group": "P-3m1", "spin": "none, so any magnetic order is left out", "terminating_element": null, "segregated_element": null, "method": "Periodic cells of alternating semiconductor and contact, each with two interfaces and its own orientation of the contact, which takes the strain. The learned potential PET-MAD chose each cell's endings and arrangement. Our DFT code then relaxed all but the semiconductor's middle in r²SCAN (PAW, 480 eV). A barrier joins r²SCAN's Fermi level to the bulk's HSE06 band edges through the electrostatic potential in that middle, with spin–orbit coupling in the valence edge. It and the interface energy are means of the cell's two interfaces. The interface energy is against the bulk semiconductor and the strained contact, whose strain energy is the learned potential's, at the chemical potentials given, and against the pure element for any added atoms. A relaxation has settled once its forces are under 0.12 eV/Å and the next step promises under 0.03 eV, or once they are under 0.35 eV/Å and two steps have gained under 0.03 eV.", "check_against_measurements": {"summary": "This method failed its comparison with measurements on such contacts. Against published barriers of 12 compound contacts on Si and Ge, half of them sputtered nitrides and most with one reading, it was 0.30 eV off (root mean square). The difference between two contacts was 0.36 eV off, which is worse than the 0.26 eV of predicting none, and had the right sign in only 7 of 18 pairs that differ by 0.2 eV or more. Three of the nitrides, including the worst miss, had an amorphous layer at the interface, which the calculation lacks, but it fails without them too. SiGe and interface energies are unchecked. So these values are this method's, and aren't known to be a real contact's.", "properties": {}}, "known_limit": "In the comparison with measurements, six of the seven contacts on Ge whose electron barriers were calculated under 0.35 eV measure 0.49 to 0.60 eV. So a low calculated electron barrier on Ge, or a high one for holes, is probably not a real contact's.", "notes": ["with one cell, the barrier is that of the arrangement found, and another search could give a different one", "every interface is clean and at 0 K; the search lets the outer 3 to 4 Å of each crystal mix, which for a reactive metal can take up most or all of the contact, as that may be only 11 Å thick", "the search is short and can miss the lowest arrangement, and the barriers have no image lowering or band bending", "the k-mesh is shifted to leave out the zone's centre, so states at a band's very edge aren't sampled; a negative barrier means that the Fermi level lies in the band, and its size is rough", "VASP supplied the band edges' small steps from the k-mesh to the true extrema, and the spin–orbit shift"], "caution": "Some of these results are doubtful; see the notes after them.", "electron_barrier_eV": 0.74, "hole_barrier_eV": -0.09, "hse06_band_gap_eV": 0.65, "interface_energy_J_per_m2": 0.74, "values_are": "means over the cells", "cells_without_a_result": 0, "barrier_standard_error_eV": 0.14, "barrier_standard_error_is": "from the 0.14 eV by which such a contact's cells usually scatter", "chemical_potentials_against_the_elements_eV": {"Ge": 0.0, "Pt": -0.8, "Ga": -0.54}, "cells": [{"contact_face": "(01-11)", "contact_strains_percent": [-0.4, -0.9], "area_angstrom2": 80.5, "formula": "Ga39Ge88Pt30", "electron_barrier_eV": 0.74, "hole_barrier_eV": -0.09, "interface_energy_J_per_m2": 0.74, "k_mesh": [4, 4, 1], "largest_force_eV_per_angstrom": 0.072, "relaxation_settled": true, "thickest_mixed_layer_angstrom": 0.0, "contact_atoms": 69, "contact_atoms_over_3.6_angstrom_from_the_semiconductors": 45, "structure_from_the_learned_potential": {"lattice_angstrom": [[4.013, 8.027, 0.0], [-8.027, 4.013, 0.0], [-3.219, 0.19, 39.237]], "species": ["Pt", "Pt", "Pt", "Ga", "Ga", "Ga", "Ga", "Ga", "Ga", "Pt", "Pt", "Pt", "Ga", "Ga", "Ga", "Pt", "Pt", "Pt", "Ge", "Ge", "Ge", "Ge", "Ge", "Ge", "Ge", "Ge", "Ge", "Ge", "Ge", "Ge", "Ge", "Ge", "Ge", "Ge", "Ge", "Ge", "Ge", "Ge", "Ge", "Ge", "Ge", "Ge", "Ge", "Ge", "Ge", "Ge", "Ge", "Ge", "Ge", "Ge", "Ge", "Ge", "Ge", "Ge", "Ge", "Ge", "Ge", "Ge", "Ge", "Ge", "Ge", "Ge", "Ge", "Ge", "Ge", "Ge", "Ge", "Ge", "Ge", "Ge", "Ge", "Ge", "Ge", "Ge", "Ge", "Ge", "Ge", "Ge", "Ge", "Ge", "Ge", "Ge", "Ge", "Ge", "Ge", "Ge", "Ge", "Ge", "Ge", "Ge", "Ge", "Ge", "Ge", "Ge", "Ge", "Ge", "Ge", "Ge", "Ge", "Ge", "Ge", "Ge", "Ge", "Ge", "Ge", "Ge", "Pt", "Pt", "Pt", "Ga", "Ga", "Ga", "Pt", "Pt", "Pt", "Ga", "Ga", "Ga", "Ga", "Ga", "Ga", "Pt", "Pt", "Pt", "Ga", "Ga", "Ga", "Pt", "Pt", "Pt", "Ga", "Ga", "Ga", "Ga", "Ga", "Ga", "Pt", "Pt", "Pt", "Ga", "Ga", "Ga", "Pt", "Pt", "Pt", "Ga", "Ga", "Ga", "Ga", "Ga", "Ga", "Pt", "Pt", "Pt", "Ga", "Ga", "Ga"], "cartesian_positions_angstrom": [[1.535, 3.216, -15.41], [-2.485, 8.526, -15.359], [-2.55, 1.873, -15.32], [-0.969, 4.001, -14.917], [-4.918, 9.377, -14.903], [-5.029, 2.61, -14.881], [-5.82, 5.11, -13.864], [2.169, 7.815, -13.771], [-1.911, 6.355, -13.699], [-0.28, 1.915, -13.49], [-4.282, 7.215, -13.337], [-0.265, 8.518, -13.266], [1.37, 4.043, -12.905], [-2.837, 2.752, -12.771], [-2.682, 9.112, -12.654], [2.978, 5.921, -12.342], [-5.266, 3.218, -12.279], [-0.979, 4.489, -12.266], [-7.678, 3.94, -11.97], [0.215, 6.655, -11.672], [-4.411, 5.601, -11.46], [-0.364, 2.257, -10.965], [-2.171, 5.644, -10.259], [2.077, 6.128, -10.037], [-1.083, 10.155, -10.027], [-6.187, 6.07, -9.813], [-2.48, 1.943, -9.674], [-1.908, 7.939, -8.908], [1.985, 4.126, -8.557], [-5.97, 3.988, -8.494], [-2.085, 4.002, -8.412], [2.032, 7.963, -8.423], [-3.917, 8.07, -7.279], [-0.066, 7.94, -7.16], [0.0, 4.034, -7.096], [-3.962, 12.007, -7.07], [-4.048, 4.081, -6.984], [-0.016, 9.997, -5.703], [-4.006, 6.125, -5.685], [-3.993, 9.994, -5.696], [0.011, 2.007, -5.685], [-0.017, 6.01, -5.659], [2.007, 6.02, -4.257], [-2.007, 2.007, -4.257], [-2.007, 6.02, -4.257], [-2.007, 10.033, -4.257], [-6.02, 6.02, -4.257], [2.007, 8.027, -2.838], [-2.007, 4.013, -2.838], [-2.007, 8.027, -2.838], [-6.02, 4.013, -2.838], [-6.02, 8.027, -2.838], [-4.013, 8.027, -1.419], [0.0, 0.0, -1.419], [0.0, 4.013, -1.419], [0.0, 8.027, -1.419], [-4.013, 4.013, -1.419], [-4.013, 10.033, 0.0], [0.0, 2.007, 0.0], [0.0, 6.02, 0.0], [0.0, 10.033, 0.0], [-4.013, 6.02, 0.0], [-2.007, 6.02, 1.419], [-2.007, 10.033, 1.419], [-6.02, 6.02, 1.419], [2.007, 6.02, 1.419], [-2.007, 2.007, 1.419], [-2.007, 8.027, 2.838], [-6.02, 4.013, 2.838], [-6.02, 8.027, 2.838], [2.007, 8.027, 2.838], [-2.007, 4.013, 2.838], [0.0, 4.013, 4.257], [0.0, 8.027, 4.257], [-4.013, 4.013, 4.257], [-4.013, 8.027, 4.257], [0.0, 0.0, 4.257], [0.016, 6.01, 5.664], [0.01, 10.043, 5.704], [-4.03, 6.029, 5.697], [-4.027, 10.011, 5.682], [-0.012, 2.019, 5.678], [-1.983, 6.032, 7.07], [-2.026, 10.03, 7.107], [1.996, 5.908, 7.117], [-1.985, 2.05, 7.141], [-6.059, 6.065, 7.127], [2.042, 7.958, 8.407], [-6.078, 4.044, 8.491], [-2.005, 8.001, 8.518], [-1.937, 4.113, 8.587], [1.903, 3.968, 8.717], [0.08, 8.035, 9.832], [-4.042, 4.077, 9.84], [3.961, 8.052, 9.919], [-3.99, 7.91, 9.98], [-0.106, 4.1, 10.344], [-3.544, 2.068, 11.085], [-3.839, 9.98, 11.235], [-0.933, 1.879, 11.456], [-4.093, 5.907, 11.458], [0.166, 6.397, 11.682], [-1.637, 9.779, 12.389], [2.409, 6.427, 12.88], [-2.254, 5.384, 13.116], [-6.375, 4.078, 13.401], [-1.033, 7.541, 13.689], [-0.761, 0.784, 13.703], [-4.99, 6.111, 13.767], [0.663, 2.916, 14.077], [0.827, 9.268, 14.209], [-3.382, 7.99, 14.339], [-1.756, 3.507, 14.688], [2.265, 4.812, 14.754], [-1.739, 10.113, 14.912], [-0.106, 5.676, 15.126], [-4.19, 4.217, 15.202], [-4.227, 10.933, 15.291], [-0.999, 1.398, 16.309], [-5.125, 6.671, 16.332], [-1.049, 8.033, 16.348], [-3.481, 2.133, 16.745], [0.468, 3.507, 16.788], [-3.554, 8.817, 16.841], [-1.975, 4.197, 17.18], [2.043, 5.48, 17.279], [-1.954, 10.832, 17.33], [-4.401, 4.797, 17.838], [-0.403, 6.146, 17.815], [3.603, 7.492, 17.844], [-6.907, 5.58, 18.244], [-2.908, 6.901, 18.264], [1.13, 8.253, 18.231], [0.308, 4.013, 19.384], [-3.708, 9.357, 19.416], [-3.684, 2.668, 19.359], [-2.17, 4.781, 19.783], [1.829, 6.119, 19.819], [-6.178, 3.433, 19.818], [-4.616, 5.427, 20.352], [-0.625, 6.799, 20.308], [3.4, 8.12, 20.329], [0.96, 2.09, 20.844], [-3.066, 7.441, 20.881], [0.94, 8.79, 20.842], [-1.53, 2.868, 21.253], [-5.545, 8.211, 21.283], [-1.554, 9.558, 21.308], [-2.329, 5.322, 22.407], [1.67, 6.643, 22.425], [-6.369, 3.971, 22.437], [-4.833, 6.075, 22.846], [-0.833, 7.424, 22.823], [-0.814, 0.717, 22.815], [0.743, 2.735, 23.378], [-3.265, 8.032, 23.476], [0.727, 9.42, 23.328]]}, "structure_relaxed_in_r2scan": {"lattice_angstrom": [[4.013, 8.027, 0.0], [-8.027, 4.013, 0.0], [-3.197, 0.168, 39.226]], "species": ["Pt", "Pt", "Pt", "Ga", "Ga", "Ga", "Ga", "Ga", "Ga", "Pt", "Pt", "Pt", "Ga", "Ga", "Ga", "Pt", "Pt", "Pt", "Ge", "Ge", "Ge", "Ge", "Ge", "Ge", "Ge", "Ge", "Ge", "Ge", "Ge", "Ge", "Ge", "Ge", "Ge", "Ge", "Ge", "Ge", "Ge", "Ge", "Ge", "Ge", "Ge", "Ge", "Ge", "Ge", "Ge", "Ge", "Ge", "Ge", "Ge", "Ge", "Ge", "Ge", "Ge", "Ge", "Ge", "Ge", "Ge", "Ge", "Ge", "Ge", "Ge", "Ge", "Ge", "Ge", "Ge", "Ge", "Ge", "Ge", "Ge", "Ge", "Ge", "Ge", "Ge", "Ge", "Ge", "Ge", "Ge", "Ge", "Ge", "Ge", "Ge", "Ge", "Ge", "Ge", "Ge", "Ge", "Ge", "Ge", "Ge", "Ge", "Ge", "Ge", "Ge", "Ge", "Ge", "Ge", "Ge", "Ge", "Ge", "Ge", "Ge", "Ge", "Ge", "Ge", "Ge", "Ge", "Pt", "Pt", "Pt", "Ga", "Ga", "Ga", "Pt", "Pt", "Pt", "Ga", "Ga", "Ga", "Ga", "Ga", "Ga", "Pt", "Pt", "Pt", "Ga", "Ga", "Ga", "Pt", "Pt", "Pt", "Ga", "Ga", "Ga", "Ga", "Ga", "Ga", "Pt", "Pt", "Pt", "Ga", "Ga", "Ga", "Pt", "Pt", "Pt", "Ga", "Ga", "Ga", "Ga", "Ga", "Ga", "Pt", "Pt", "Pt", "Ga", "Ga", "Ga"], "cartesian_positions_angstrom": [[1.507, 3.219, -15.376], [-2.513, 8.526, -15.357], [-2.549, 1.886, -15.304], [-0.987, 4.021, -14.888], [-4.953, 9.374, -14.897], [-5.055, 2.618, -14.874], [-5.854, 5.098, -13.859], [2.151, 7.835, -13.763], [-1.912, 6.407, -13.71], [-0.301, 1.92, -13.428], [-4.294, 7.192, -13.342], [-0.284, 8.547, -13.282], [1.359, 4.004, -12.854], [-2.838, 2.783, -12.788], [-2.717, 9.131, -12.65], [2.929, 5.916, -12.36], [-5.259, 3.205, -12.288], [-0.996, 4.539, -12.28], [-7.671, 3.9, -11.945], [0.252, 6.668, -11.714], [-4.396, 5.551, -11.471], [-0.441, 2.308, -10.933], [-2.161, 5.671, -10.233], [2.055, 6.127, -10.013], [-1.048, 10.156, -10.01], [-6.207, 6.027, -9.821], [-2.508, 1.947, -9.583], [-1.891, 7.962, -8.894], [1.982, 4.098, -8.562], [-5.956, 3.96, -8.481], [-2.063, 4.021, -8.386], [2.035, 7.955, -8.39], [-3.917, 8.063, -7.273], [-0.066, 7.934, -7.137], [0.014, 4.026, -7.076], [-3.953, 11.994, -7.061], [-4.043, 4.088, -6.972], [-0.015, 10.0, -5.7], [-4.005, 6.125, -5.678], [-3.992, 9.986, -5.691], [0.014, 1.999, -5.682], [-0.014, 6.004, -5.648], [2.007, 6.02, -4.257], [-2.007, 2.007, -4.257], [-2.007, 6.02, -4.257], [-2.007, 10.033, -4.257], [-6.02, 6.02, -4.257], [2.007, 8.027, -2.838], [-2.007, 4.013, -2.838], [-2.007, 8.027, -2.838], [-6.02, 4.013, -2.838], [-6.02, 8.027, -2.838], [-4.013, 8.027, -1.419], [0.0, 0.0, -1.419], [0.0, 4.013, -1.419], [0.0, 8.027, -1.419], [-4.013, 4.013, -1.419], [-4.013, 10.033, 0.0], [0.0, 2.007, 0.0], [0.0, 6.02, 0.0], [0.0, 10.033, 0.0], [-4.013, 6.02, 0.0], [-2.007, 6.02, 1.419], [-2.007, 10.033, 1.419], [-6.02, 6.02, 1.419], [2.007, 6.02, 1.419], [-2.007, 2.007, 1.419], [-2.007, 8.027, 2.838], [-6.02, 4.013, 2.838], [-6.02, 8.027, 2.838], [2.007, 8.027, 2.838], [-2.007, 4.013, 2.838], [0.0, 4.013, 4.257], [0.0, 8.027, 4.257], [-4.013, 4.013, 4.257], [-4.013, 8.027, 4.257], [0.0, 0.0, 4.257], [0.012, 6.011, 5.656], [0.002, 10.045, 5.703], [-4.033, 6.03, 5.691], [-4.026, 10.011, 5.679], [-0.018, 2.02, 5.676], [-1.988, 6.035, 7.056], [-2.033, 10.038, 7.107], [1.991, 5.909, 7.105], [-1.994, 2.046, 7.137], [-6.062, 6.07, 7.118], [2.032, 7.95, 8.396], [-6.092, 4.058, 8.484], [-2.023, 8.008, 8.496], [-1.944, 4.115, 8.564], [1.899, 3.975, 8.705], [0.051, 8.017, 9.81], [-4.05, 4.086, 9.811], [3.942, 8.076, 9.909], [-3.992, 7.937, 9.983], [-0.125, 4.082, 10.327], [-3.522, 2.066, 11.007], [-3.833, 10.021, 11.246], [-0.968, 1.882, 11.435], [-4.075, 5.911, 11.438], [0.146, 6.371, 11.662], [-1.575, 9.726, 12.359], [2.38, 6.483, 12.895], [-2.283, 5.37, 13.149], [-6.39, 4.123, 13.376], [-1.024, 7.497, 13.703], [-0.776, 0.805, 13.714], [-4.948, 6.12, 13.788], [0.696, 2.905, 14.077], [0.818, 9.252, 14.218], [-3.38, 8.034, 14.284], [-1.736, 3.49, 14.713], [2.271, 4.845, 14.769], [-1.723, 10.114, 14.855], [-0.111, 5.63, 15.136], [-4.175, 4.202, 15.193], [-4.197, 10.953, 15.287], [-0.983, 1.395, 16.301], [-5.099, 6.678, 16.324], [-1.04, 8.016, 16.313], [-3.491, 2.128, 16.732], [0.488, 3.516, 16.787], [-3.534, 8.823, 16.806], [-1.96, 4.175, 17.202], [2.06, 5.489, 17.279], [-1.938, 10.819, 17.319], [-4.387, 4.8, 17.845], [-0.399, 6.153, 17.826], [3.611, 7.507, 17.855], [-6.879, 5.569, 18.226], [-2.891, 6.893, 18.247], [1.137, 8.244, 18.218], [0.317, 4.003, 19.364], [-3.713, 9.358, 19.379], [-3.682, 2.676, 19.34], [-2.144, 4.764, 19.81], [1.831, 6.108, 19.82], [-6.177, 3.413, 19.836], [-4.611, 5.415, 20.341], [-0.618, 6.799, 20.313], [3.405, 8.114, 20.327], [0.967, 2.092, 20.836], [-3.085, 7.448, 20.847], [0.947, 8.799, 20.82], [-1.516, 2.854, 21.278], [-5.545, 8.21, 21.292], [-1.547, 9.536, 21.316], [-2.335, 5.317, 22.41], [1.653, 6.642, 22.432], [-6.363, 3.967, 22.438], [-4.828, 6.057, 22.829], [-0.839, 7.409, 22.81], [-0.81, 0.69, 22.799], [0.741, 2.708, 23.377], [-3.265, 8.033, 23.455], [0.727, 9.416, 23.336]]}}], "notes_on_the_results": {"notes": ["the chemical potentials given are in the middle of the range that the two crystals allow; the search could add or remove atoms at those, as if from a reservoir, and the interface energy includes what that gained; had the two crystals been their only source, with pure elements left over, the same cells would give about 1.1 J/m², or less if those elements reacted in turn", "at hole barriers under 0.02 eV the Fermi level is inside r²SCAN's own valence band, whose holes may hold the barrier up"]}, "run_times": ["structure search with the learned potential PET-MAD, 3 runs (157 to 158 atoms): 790 to 800 s each on 16 vCPUs (AMD EPYC).", "r²SCAN relaxation in our DFT code (157 atoms): 223 s on 16 vCPUs (Intel Xeon).", "r²SCAN single point in our DFT code (157 atoms): 351 s on 60 vCPUs (AMD EPYC)."]}